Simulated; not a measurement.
{"formula": "Zr2Si", "space_group": "I4/mcm", "property": "plasma frequency and Fermi velocity", "method": {"name": "r²SCAN", "program": "The DFT code and BoltzTraP2 26.3.1", "known_error": "In our tests on 28 metals, its plasma frequencies missed the measured ones by 13% in the median and were mostly too high, most of all in the magnets Fe and FeSn, at 1.7 and 2.6 times the measured."}, "notes": ["BoltzTraP2 interpolated the bands from 405 irreducible k-points. The sums over the Fermi surface are at 300 K, without spin–orbit coupling. The plasma frequency is Drude's, unscreened. All electrons are taken to have one mean free path λ, which isn't calculated. Correlations that make electrons heavier are left out."], "values": {"plasma_frequency_eV": 3.46, "rms_fermi_velocity_1e5_m_per_s": 4.52, "resistivity_times_mean_free_path_1e-16_ohm_m2": 19.9, "lowest_plasma_frequency_eV": 2.77, "highest_plasma_frequency_eV": 4.53, "resistivity_times_mean_free_path_along_best_axis_1e-16_ohm_m2": 12.3, "resistivity_times_mean_free_path_along_worst_axis_1e-16_ohm_m2": 28.7}, "structure": {"cell": {"a": 6.628, "c": 5.298}, "sites": [["Zr", "8h", 0.1576, 0.6576, 0], ["Si", "4a", 0, 0, 0.25]], "relaxed_in": "r²SCAN", "starting_structure": "a measured one from the Crystallography Open Database"}, "ground_state": {"method": "r²SCAN", "program": "dft", "energy_above_hull_meV_per_atom": 0, "magnetic_order": "none"}, "notes_on_the_results": {"notes": ["The plasma frequency is 2.77 eV in the ab plane and 4.53 along c, with a root mean square of 3.46.", "The resistivity times λ is 28.7 × 10⁻¹⁶ Ω m² in the ab plane and 12.3 along c, with a harmonic mean of 19.9."]}, "run_times": {"this_property": ["r²SCAN single point with band energies, 2 runs (6 atoms, 360 k-points): 7 s (bands at 75 k-points) and 8 s (bands at 196 k-points) on 4 vCPUs (AMD EPYC).", "r²SCAN single point with band energies, 3 runs (6 atoms, 360 k-points): from 3 s (bands at 320 k-points) to 8 s (bands at 405 k-points) on 16 vCPUs (AMD EPYC), summing to 19 s.", "BoltzTraP2, band interpolation and Boltzmann transport, 3 runs (6 atoms, 5 bands): from 4 s (75 irreducible k-points) to 4 s (405 irreducible k-points) on 4 vCPUs (AMD EPYC), summing to 12 s.", "Together these used 6.9 vCPU-minutes."]}}